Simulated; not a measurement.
{"formula": "Ti4Ni2O", "space_group": "Fd-3m", "property": "vacancy", "of": {"defect": "Ti vacancy", "site": ["Ti", "48f", 0.4416, 0.125, 0.125], "charge": 0}, "method": {"name": "r²SCAN supercell, relaxed in a fixed cell", "program": "dft", "known_error": "In 25 pure metals the vacancy's energy was 0.3 eV from the measured one on average and up to 1.1 eV off; no alloy or metallic compound was checked, and of magnetic compounds only two oxides, whose O vacancies were 0.3 and 0.9 eV too high."}, "notes": ["Those differ slightly, which adds to the error of any difference between the runs, and can by itself fail a check.", "It is in a ferromagnetic supercell of 112 atoms that repeats every 11.3 Å.", "In the compound the chemical potential of Ti is at most its element's, and wherever it is lower, the vacancy costs less by as much.", "An element's sites are numbered in the order in which the structure lists them.", "The remaining notes are on the crystal's structure and ground state.", "r²SCAN can give a metal moments that are too large, or that the real one lacks, and can choose the wrong order."], "structure": {"origin_choice": 2, "cell": {"a": 11.285}, "sites": [["Ti", "16c", 0, 0, 0], ["Ti", "48f", 0.4416, 0.125, 0.125], ["Ni", "32e", 0.207, 0.207, 0.207], ["O", "16d", 0.5, 0.5, 0.5]], "relaxed_in": "r²SCAN", "starting_structure": "a measured one from the Crystallography Open Database"}, "values": {"formation_energy_with_its_atom_put_in_its_element_eV": 2.71, "the_same_with_no_atom_moved_eV": 3.11, "element_as": "ω-Ti (space group P6/mmm, lower in r²SCAN than its usual form)", "change_of_net_moment_muB": -4.7}, "ground_state": {"method": "r²SCAN", "program": "dft", "energy_above_hull_meV_per_atom": 0, "magnetic_order": "ferromagnetic"}, "notes_on_the_results": {"notes": ["Of the sites that DFT relaxed, the cheapest is Ti2.", "Relaxing moves the nearest atoms: 2 O by 0.10 Å outwards on average.", "A learned potential (PET-OMat) gave DFT its first guesses, and found no other low minimum by pushing the atoms around this vacancy. Also relaxed: Ti1, 0.38 eV higher (its largest move is Ni's 0.35 Å and its shortest new contact is Ni–Ni at 3.45 Å). That comparison is only on the relaxation's coarser k-points."]}, "run_times": {"this_property": ["Choice of a supercell: 2 s on 16 vCPUs (AMD EPYC).", "The learned potential PET-OMat, relaxations of a supercell with a vacancy (111 atoms, 2 defect positions): 50 s on 16 vCPUs (Intel Xeon).", "r²SCAN relaxation in a fixed cell, 4 runs (3×3×3 k-mesh, spin-polarised): from 5.8 min (111 atoms, 7 steps) to 9.7 min (111 atoms, 4 steps) on 16 vCPUs (AMD EPYC), summing to 31 min.", "r²SCAN single point, 4 runs (spin-polarised): from 16 s (28 atoms, 108 k-points) to 5.4 min (111 atoms, 3×3×3 k-mesh) on 16 vCPUs (AMD EPYC), summing to 10 min.", "r²SCAN single point (111 atoms, 5×5×5 k-mesh, spin-polarised): 2.7 h on 32 vCPUs (AMD EPYC).", "Together these used 97 vCPU-hours.", "Its runs, timed or not, include those on the perfect crystal, but not any shared ones behind its element's energy."]}}